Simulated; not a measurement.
{"formula": "Ni5Zn", "space_group": "P-62m", "property": "magnetic ground state among collinear orders", "method": {"name": "r²SCAN", "program": "dft", "known_error": "On metals of V to Ni other than oxides and halides in our tests, it told rightly whether a magnet has a net moment or is an antiferromagnet in 82 of 96, made strong magnets' net moments 14% too large on average, and gave moments to 13 of 22 that have no magnetic order. Its competing phases and elements may have used any of our builds. Put on one zero, their energies agreed within 0.13 meV per atom in nine of ten, but about one magnetic run in fifty ended in another state."}, "notes": ["The moments are spins alone, and a site's is that within a sphere whose radius is about 0.4 of its atom's shortest bond.", "A label such as Ni1 counts that element's sites, in the structure's order.", "Moments that are too large can reverse the polarisation's sign, as they do in iron.", "In our tests r²SCAN made most magnetic metals' net moments too large, a few by over half. A weak moment can be several times too large, and even a large one may not be real."], "caution": "Some of these results are doubtful; see the notes after them.", "values": {"magnetic_order": "ferromagnetic", "kind_of_order_is_decided_in_this_method": true, "net_moment_μB_per_formula_unit": 2.63, "magnetisation_T": 0.47, "site_moments_μB": {"Ni1": 0.52, "Ni2": 0.64, "Zn": -0.03}, "spin_polarisation_at_fermi_level_percent": -72, "list_of_orders": [{"order": "parallel spins", "energy_meV_per_magnetic_atom": 0}, {"order": "spins opposed in 1/3 of the Ni2–Ni2 pairs at 2.45 Å, 1/6 of the Ni1–Ni2 pairs at 2.48 Å and 1/3 of the Ni1–Ni1 pairs at 2.48 Å", "energy_meV_per_magnetic_atom": 17.2}, {"order": "spins opposed in none of the Ni2–Ni2 pairs at 2.45 Å, half of the Ni1–Ni2 pairs at 2.48 Å and all of the Ni1–Ni1 pairs at 2.48 Å (0.2 to 0.7 μB on Ni)", "energy_meV_per_magnetic_atom": 19.5}]}, "structure": {"cell": {"a": 4.302, "c": 4.061}, "sites": [["Ni", "2c", "1/3", "2/3", 0], ["Ni", "3g", 0.3421, 0, 0.5], ["Zn", "1a", 0, 0, 0]], "relaxed_in": "r²SCAN", "starting_structure": "a calculated one from the Alexandria database"}, "ground_state": {"method": "r²SCAN", "program": "dft", "energy_above_hull_meV_per_atom": 52}, "notes_on_the_results": {"notes": ["By their coarse meshes of k-points, the list's energies can be several meV off.", "The polarisation is averaged over about 0.1 eV, and is negative since it favours the minority spin.", "Another structure of this formula, one from Alexandria in space group Cmmm, lies 35 meV per atom below the crystal.", "This is the lowest state found from 11 collinear starts. The list's distances and energies, per Ni, are from rougher runs with fewer k-points, on the structure relaxed from parallel spins. With the two compared states relaxed and with the full k-points, the best other state of short period (spins opposed in none of the Ni2–Ni2 pairs at 2.45 Å, half of Ni1–Ni2 at 2.48 Å and all of Ni1–Ni1 at 2.48 Å) lies 18.8 meV per Ni higher. An order that turns over less often, as with two layers up and two down, or unevenly, as with one spin in four, lies closer to parallel spins, at +17.2 meV per Ni in the rougher runs, but isn't counted as the best other state. The list leaves out further states, from +19.8 up."]}}